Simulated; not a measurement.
{"formula": "Ca6Pd3Au", "space_group": "P2_1/m", "property": "Mössbauer parameters", "of": {"nucleus": "197Au"}, "method": {"name": "r²SCAN", "program": "dft", "known_error": "Those of linear gold(I) were 11 to 38% too small, and those of square-planar gold(III) up to 1.9 mm/s off, most of all where the measured one is near zero."}, "notes": ["Spin–orbit coupling is left out, which can move the gradients at and beside Au. In our tests it moved some heavy elements' by next to nothing, and Bi's in Bi₂Se₃ by over half.", "Where the asymmetry is near 1, the signs and Vzz's axis say little.", "The line was fitted to shifts from −1.47 to +2.45 mm/s, so one outside that range may be further off."], "structure": {"cell": {"a": 10.782, "b": 4.201, "c": 12.956, "beta": 110.33}, "sites": [["Ca", "2e", 0.0176, 0.25, 0.3892], ["Ca", "2e", 0.0728, 0.25, 0.9097], ["Ca", "2e", 0.3891, 0.25, 0.5691], ["Ca", "2e", 0.6553, 0.25, 0.1976], ["Ca", "2e", 0.6567, 0.25, 0.9013], ["Ca", "2e", 0.7567, 0.25, 0.678], ["Pd", "2e", 0.1433, 0.25, 0.1581], ["Pd", "2e", 0.4071, 0.25, 0.968], ["Pd", "2e", 0.806, 0.25, 0.4724], ["Au", "2e", 0.423, 0.25, 0.2901]], "relaxed_in": "r²SCAN", "starting_structure": "a calculated one from the Alexandria database"}, "values": {"sites": {"Au": {"isomer_shift_mm_per_s": null, "quadrupole_splitting_mm_per_s": 1.49, "Vzz_1e21_V_per_m2": 12.2, "asymmetry": 0.97}}}, "ground_state": {"method": "r²SCAN", "program": "dft", "energy_above_hull_meV_per_atom": 78, "magnetic_order": "none"}, "notes_on_the_results": {"notes": ["The parameters are for atoms at rest. Velocities are for the γ ray of 77.3 keV. The splitting has the sign of eQVzz, for the ground level's tabulated quadrupole moment Q of +547 mb (Stone, IAEA, INDC(NDS)-0833, 2021).", "At Au the isomer shift comes out as +6.98 mm/s.", "At Au the asymmetry is so near 1 that the quadrupole splitting and Vzz have no sign.", "By Löwdin's projections in the DFT code, Au's d orbitals hold 9.69 electrons, and dxy + dx²−y² − (dxz + dyz)/2 − dz² is 0.00, with z along the axis of Vzz. These counts move charge from anions to cations, so they compare only between sites with like neighbours, and to about 0.03 electron. A positive imbalance makes Vzz more positive, but uneven p orbitals, which aren't counted, often outweigh it.", "The isomer shift is against a source in Pt, from the density at the nucleus by a straight line that is fitted to the measured shifts of 12 sites. It misses those by nearly a fifth of their range, so the shift isn't given as a value."]}, "run_times": {"this_property": ["r²SCAN single point with electric field gradients (20 atoms, 360 k-points): 6.4 min on 16 vCPUs (Intel Xeon).", "r²SCAN single point with electric field gradients on a coarser k-mesh as a check (20 atoms, 168 k-points): 89 s on 4 vCPUs (Intel Xeon).", "r²SCAN single point (20 atoms, 168 k-points): 55 s on 16 vCPUs (Intel Xeon).", "Together these used 2.0 vCPU-hours."]}}